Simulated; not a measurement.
{"formula": "Au2Sb", "space_group": "Cmcm", "property": "electric field gradients and quadrupole couplings", "method": {"name": "r²SCAN", "program": "dft", "known_error": "These runs use's own PAW data, which differ from the ground state's."}, "notes": ["The gradients are for atoms at rest. Vzz is the tensor's principal value of largest size. A coupling is the size of eQVzz/h, for the isotope's tabulated quadrupole moment Q (Stone, IAEA, INDC(NDS)-0833, 2021). A site's number counts its element's sites in the structure's order.", "Spin–orbit coupling is left out, which can move the gradients at and beside Au and Sb. In our tests it moved some heavy elements' by next to nothing, and Bi's in Bi₂Se₃ by over half."], "caution": "Some of these results are doubtful; see the notes after them.", "values": {"sites": {"Au1": {"Vzz_1e21_V_per_m2": -3.15, "asymmetry": 0.18, "Vzz_axis": "along c (towards a neighbouring Au)", "isotope": "197Au", "quadrupole_coupling_size_MHz": 41.7, "highest_NQR_line_MHz": 21.0}, "Au2": {"Vzz_1e21_V_per_m2": -4.57, "asymmetry": 0.58, "Vzz_axis": "along c (towards a neighbouring Sb)", "isotope": "197Au", "quadrupole_coupling_size_MHz": 60.5, "highest_NQR_line_MHz": 31.9}, "Sb": {"Vzz_1e21_V_per_m2": -6.85, "asymmetry": 0.38, "isotope": "121Sb", "quadrupole_coupling_size_MHz": 89.9, "highest_NQR_line_MHz": 26.3}}}, "structure": {"cell": {"a": 4.039, "b": 11.746, "c": 5.569}, "sites": [["Au", "4c", 0, -0.0044, 0.25], ["Au", "4c", 0, 0.66, 0.25], ["Sb", "4c", 0, 0.334, 0.25]], "relaxed_in": "r²SCAN", "starting_structure": "a calculated one from the Alexandria database"}, "ground_state": {"method": "r²SCAN", "program": "dft", "energy_above_hull_meV_per_atom": 46, "magnetic_order": "none"}, "notes_on_the_results": {"notes": ["At Au1, a coarser mesh of k-points changes the gradient by 12%.", "By Löwdin's projections in the DFT code, Au1's d orbitals hold 9.69 electrons, and dxy + dx²−y² − (dxz + dyz)/2 − dz² is −0.04, with z along the axis of Vzz; Au2's d orbitals hold 9.65 electrons, and dxy + dx²−y² − (dxz + dyz)/2 − dz² is +0.05, with z along the axis of Vzz. These counts move charge from anions to cations, so they compare only between sites with like neighbours, and to about 0.03 electron. A positive imbalance makes Vzz more positive, but uneven p orbitals, which aren't counted, often outweigh it.", "The gradient at Au1 and Au2 is less sure than the known error says. Those of linear gold(I) were 11 to 38% too small, and those of square-planar gold(III) up to 1.9 mm/s off, most of all where the measured one is near zero.", "At Sb, a coarser mesh of k-points may change the gradient by up to a quarter, or by 0.04 × 10²¹ V/m² where it is small.", "The remaining notes are on the crystal's structure and ground state.", "Another structure of this formula, one from Alexandria in space group Pnma, lies 6 meV per atom below the crystal."]}, "run_times": {"this_property": ["r²SCAN single point with electric field gradients (6 atoms, 3,000 k-points): 2.4 min on 4 vCPUs (Intel Xeon).", "r²SCAN single point with electric field gradients on a coarser k-mesh as a check (6 atoms, 1,536 k-points): 1.8 min on 4 vCPUs (Intel Xeon).", "r²SCAN single point (6 atoms, 648 k-points): 28 s on 4 vCPUs (Intel Xeon).", "Together these used 19 vCPU-minutes."]}}